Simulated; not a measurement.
{"material": "amorphous Sc₀.₈Ba₀.₂O₁.₄ on InSb", "family": "amorphous insulators on silicon, germanium and other cubic channels", "design": {"channel": "InSb", "host": "Sc", "guest": "Ba", "share": 0.2, "nitrogen": 0}, "what": "one periodic stack of amorphous Sc₀.₈Ba₀.₂O₁.₄ and InSb(001), with two interfaces", "formula": "Ba15In48Sc60O117Sb40", "method": "A stack is periodic, with two abrupt interfaces on InSb(001), and has no native oxide, interlayer, hydrogen or fixed charge. Both of the channel's faces end in In. The insulator has just enough extra anions to take the electrons of the faces' cut bonds. The insulator was melted and quenched between the faces by the learned potential PET-MAD, with every mass set to 25 u, under restraints that keep the channel whole, its back bonds free of anions, the anions apart and the film unpolarised. Then r²SCAN relaxed it for up to about eight steps at one k-point, with the channel's inner planes held, and lined up the two sides by the potentials at their atoms. The insulator's edges are medians over 6 cells of the glass alone, which PET-MAD quenched and r²SCAN relaxed. They are from PBE0 with 1/ε∞ of exact exchange, in one snapshot of PET-MAD's zero-point and 300 K vibrations. The channel's edges are HSE06's at r²SCAN's lattice, with the valence edge raised as spin–orbit coupling raises r²SCAN's. The code is our DFT code, but for the channel's lattice and spin–orbit shift and the glass's ε∞, which are VASP's.", "check_against_measurements": {"summary": "This method failed its check, against internal photoemission from one group on 12 channels and photoemission from seven groups on silicon. Between channels, a change in the insulator's conduction edge over the channel's valence edge was 0.68 eV off (root mean square), where 0.5 was allowed and predicting no change gives 0.70. A change of insulator was 0.69 eV off for electrons, against 0.64, and 0.87 for holes, against 0.92. Without silica, both were about twice as far off as predicting no change. Against internal photoemission, the conduction edges of insulators other than silica lay 0.5 eV too low on silicon, on average, and 0.5 eV too high on germanium. Barriers for holes were 0.7 eV too high on average, and Al₂O₃'s and HfO₂'s on silicon 0.9 to 2.3 eV too high. Nine of the alloy channels weren't compared, SiGe among them. The channel's gap, which the barrier for electrons subtracts, is unchecked, as are the density, the permittivity and the bonds.", "properties": {}}, "caveats": ["The potential feels no long-range field, and it sets where the ions near the interface end up, and so the interface's dipole. Melting eight pairs again in r²SCAN moved their mean barriers by up to 0.7 eV, and the standard errors leave that out.", "A stack has a gap if r²SCAN gives it over 0.3 eV at its one k-point. The others are averaged in, and the mean is unsound if they are the majority.", "By our own rule, a cell is partly crystallised if its cations' strongest Bragg peak is over half a perfect crystal's. Glassy ones have 0.15 to 0.4 of it, and some lie between.", "The hybrid's gaps of these glasses can miss those of real films by about 2 eV either way. Silica's is 9.9 eV against a measured 8.9 (Afanas'ev and Stesmans, 2000)."], "caution": "Some of these results are doubtful; see the notes after them.", "this_stack": {"electron_barrier_ev": 3.474, "hole_barrier_ev": 2.117, "r2scan_gap_at_one_k_point_ev": 0.765}, "mean_of_all_stacks": {"electron_barrier_ev": 3.258, "hole_barrier_ev": 2.333, "percent_with_a_gap": 80.0}, "partly_crystallised": false, "strongest_bragg_peak_of_the_cations": 0.189, "mean_atom_of_the_channel_faces": {"bonds_to_insulator_anions": 2.062, "bonds_to_insulator_cations": 0.25, "bonds_along_the_face": 0.0, "share_with_under_four_bonds": 0.188}, "largest_force_left_ev_angstrom": 0.489, "quench_ps": 13.8, "structure_from_learned_potential": {"lattice_angstrom": [[13.113, 0.0, 0.0], [0.0, 13.113, 0.0], [0.0, 0.0, 37.183]], "sites_fractional": [["In", 0.9934, 0.0517, 0.4415], ["In", 0.2446, 0.2324, 0.4337], ["In", 0.9612, 0.4756, 0.4395], ["In", 0.245, 0.8107, 0.4538], ["In", 0.5484, 0.0622, 0.4668], ["In", 0.7168, 0.2926, 0.4488], ["In", 0.569, 0.5656, 0.4283], ["In", 0.7193, 0.7261, 0.4268], ["Sb", 0.1243, 0.3836, 0.3996], ["Sb", 0.4022, 0.1127, 0.4034], ["Sb", 0.1136, 0.8893, 0.3985], ["Sb", 0.3747, 0.6548, 0.4068], ["Sb", 0.6145, 0.3841, 0.3921], ["Sb", 0.856, 0.1535, 0.3971], ["Sb", 0.6167, 0.8985, 0.4013], ["Sb", 0.8806, 0.6244, 0.3913], ["In", 0.0006, 0.2495, 0.3536], ["In", 0.255, 0.997, 0.3556], ["In", 0.0107, 0.757, 0.3517], ["In", 0.2604, 0.5165, 0.3575], ["In", 0.4963, 0.2441, 0.3524], ["In", 0.7534, 0.004, 0.355], ["In", 0.5043, 0.7619, 0.3558], ["In", 0.7519, 0.4993, 0.3503], ["Sb", 0.125, 0.125, 0.3086], ["Sb", 0.375, 0.375, 0.3086], ["Sb", 0.125, 0.625, 0.3086], ["Sb", 0.375, 0.875, 0.3086], ["Sb", 0.625, 0.125, 0.3086], ["Sb", 0.875, 0.375, 0.3086], ["Sb", 0.625, 0.625, 0.3086], ["Sb", 0.875, 0.875, 0.3086], ["In", 0.0, 0.0, 0.2645], ["In", 0.25, 0.25, 0.2645], ["In", 0.0, 0.5, 0.2645], ["In", 0.25, 0.75, 0.2645], ["In", 0.5, 0.0, 0.2645], ["In", 0.75, 0.25, 0.2645], ["In", 0.5, 0.5, 0.2645], ["In", 0.75, 0.75, 0.2645], ["Sb", 0.125, 0.375, 0.2204], ["Sb", 0.375, 0.125, 0.2204], ["Sb", 0.125, 0.875, 0.2204], ["Sb", 0.375, 0.625, 0.2204], ["Sb", 0.625, 0.375, 0.2204], ["Sb", 0.875, 0.125, 0.2204], ["Sb", 0.625, 0.875, 0.2204], ["Sb", 0.875, 0.625, 0.2204], ["In", 0.0, 0.25, 0.1763], ["In", 0.25, 0.0, 0.1763], ["In", 0.0, 0.75, 0.1763], ["In", 0.25, 0.5, 0.1763], ["In", 0.5, 0.25, 0.1763], ["In", 0.75, 0.0, 0.1763], ["In", 0.5, 0.75, 0.1763], ["In", 0.75, 0.5, 0.1763], ["Sb", 0.125, 0.125, 0.1322], ["Sb", 0.375, 0.375, 0.1322], ["Sb", 0.125, 0.625, 0.1322], ["Sb", 0.375, 0.875, 0.1322], ["Sb", 0.625, 0.125, 0.1322], ["Sb", 0.875, 0.375, 0.1322], ["Sb", 0.625, 0.625, 0.1322], ["Sb", 0.875, 0.875, 0.1322], ["In", 0.0043, 0.9997, 0.0864], ["In", 0.2508, 0.25, 0.0868], ["In", 0.0062, 0.4932, 0.0888], ["In", 0.2509, 0.7509, 0.0851], ["In", 0.4887, 0.011, 0.088], ["In", 0.7529, 0.2487, 0.0869], ["In", 0.4986, 0.5019, 0.0904], ["In", 0.7465, 0.7511, 0.0892], ["Sb", 0.1252, 0.3702, 0.04], ["Sb", 0.3769, 0.1377, 0.0385], ["Sb", 0.1333, 0.8851, 0.0371], ["Sb", 0.3816, 0.6181, 0.0424], ["Sb", 0.6247, 0.3837, 0.0463], ["Sb", 0.8925, 0.139, 0.0397], ["Sb", 0.6059, 0.871, 0.0467], ["Sb", 0.8818, 0.6258, 0.0496], ["In", 0.048, 0.2265, 0.9884], ["In", 0.2435, 0.0308, 0.9904], ["In", 0.9709, 0.7761, 0.0056], ["In", 0.2645, 0.4818, 0.9974], ["In", 0.4771, 0.302, 0.0], ["In", 0.7719, 0.9748, 0.0204], ["In", 0.5377, 0.7117, 0.9992], ["In", 0.7466, 0.5182, 0.0055], ["Sc", 0.5364, 0.7224, 0.704], ["O", 0.4801, 0.3105, 0.6199], ["O", 0.5204, 0.5361, 0.5522], ["O", 0.8327, 0.4031, 0.4629], ["O", 0.6804, 0.5148, 0.8924], ["O", 0.8764, 0.8114, 0.7116], ["O", 0.888, 0.4447, 0.8176], ["O", 0.1381, 0.0115, 0.6089], ["Sc", 0.9754, 0.3225, 0.7919], ["O", 0.0042, 0.2941, 0.9415], ["O", 0.1338, 0.4511, 0.7148], ["O", 0.6713, 0.4485, 0.6357], ["O", 0.2989, 0.4565, 0.6711], ["O", 0.1761, 0.7622, 0.7885], ["O", 0.3816, 0.1268, 0.78], ["O", 0.0979, 0.2858, 0.7591], ["O", 0.3386, 0.9696, 0.9528], ["O", 0.2366, 0.5807, 0.9557], ["Sc", 0.4649, 0.4261, 0.5834], ["Sc", 0.7866, 0.7458, 0.9572], ["O", 0.122, 0.6371, 0.8546], ["Sc", 0.0954, 0.1365, 0.7767], ["O", 0.8395, 0.0083, 0.8285], ["Ba", 0.7171, 0.3813, 0.7608], ["Sc", 0.808, 0.1168, 0.5939], ["O", 0.9103, 0.4282, 0.5893], ["O", 0.8344, 0.858, 0.9923], ["O", 0.6242, 0.5259, 0.4793], ["O", 0.956, 0.0578, 0.5765], ["O", 0.7899, 0.045, 0.6407], ["O", 0.5242, 0.3717, 0.6869], ["O", 0.8327, 0.6015, 0.612], ["O", 0.4761, 0.8571, 0.7175], ["Ba", 0.8864, 0.1904, 0.6933], ["O", 0.7597, 0.1452, 0.5403], ["O", 0.1354, 0.4673, 0.6214], ["Sc", 0.9893, 0.9727, 0.8184], ["Ba", 0.0042, 0.7458, 0.4956], ["O", 0.1459, 0.127, 0.9641], ["O", 0.4994, 0.7674, 0.6508], ["Sc", 0.6136, 0.4404, 0.5243], ["Sc", 0.3782, 0.2154, 0.5278], ["Sc", 0.1198, 0.124, 0.5751], ["O", 0.5388, 0.6749, 0.8626], ["Sc", 0.2148, 0.3306, 0.5897], ["O", 0.4546, 0.544, 0.6266], ["O", 0.1426, 0.0039, 0.8007], ["Sc", 0.058, 0.7505, 0.821], ["O", 0.415, 0.7663, 0.564], ["O", 0.6835, 0.1443, 0.8129], ["Ba", 0.3174, 0.6603, 0.8266], ["O", 0.7163, 0.7981, 0.9173], ["Sc", 0.1819, 0.4169, 0.7681], ["Sc", 0.5377, 0.2092, 0.7037], ["Sc", 0.6198, 0.2211, 0.546], ["O", 0.9682, 0.0467, 0.7688], ["O", 0.0175, 0.6202, 0.747], ["O", 0.8558, 0.2388, 0.7667], ["Sc", 0.5621, 0.5098, 0.6679], ["Sc", 0.9726, 0.3116, 0.6189], ["O", 0.6604, 0.6386, 0.6839], ["Sc", 0.276, 0.5352, 0.6259], ["Sc", 0.9921, 0.7739, 0.6721], ["O", 0.494, 0.2636, 0.8209], ["O", 0.5425, 0.9744, 0.7806], ["O", 0.9402, 0.4855, 0.8906], ["O", 0.0777, 0.8767, 0.8534], ["O", 0.4214, 0.5108, 0.9028], ["O", 0.7566, 0.5041, 0.5366], ["Sc", 0.4597, 0.9173, 0.667], ["O", 0.2476, 0.5667, 0.7648], ["Ba", 0.7197, 0.7592, 0.6199], ["O", 0.6749, 0.9097, 0.677], ["Sc", 0.7879, 0.4513, 0.859], ["O", 0.4455, 0.4993, 0.8219], ["O", 0.7795, 0.6217, 0.7625], ["O", 0.3644, 0.3831, 0.9713], ["Sc", 0.8268, 0.9384, 0.6777], ["O", 0.7517, 0.0152, 0.7418], ["O", 0.0843, 0.4407, 0.8085], ["O", 0.0976, 0.8181, 0.7122], ["O", 0.9589, 0.0009, 0.6957], ["Sc", 0.6149, 0.9406, 0.7297], ["Sc", 0.7251, 0.8374, 0.5117], ["O", 0.4814, 0.8988, 0.8923], ["O", 0.2873, 0.6887, 0.6231], ["Sc", 0.5397, 0.5217, 0.8646], ["O", 0.0283, 0.8616, 0.5557], ["Sc", 0.7867, 0.5551, 0.4887], ["O", 0.936, 0.708, 0.9565], ["O", 0.469, 0.5872, 0.7101], ["O", 0.4773, 0.3285, 0.5379], ["Ba", 0.8815, 0.3157, 0.5272], ["O", 0.0998, 0.8095, 0.6354], ["Sc", 0.4883, 0.9331, 0.8308], ["Ba", 0.3215, 0.9434, 0.7526], ["O", 0.3, 0.9315, 0.4855], ["Sc", 0.7776, 0.0633, 0.4964], ["Sc", 0.2032, 0.0465, 0.484], ["O", 0.2101, 0.7264, 0.4991], ["O", 0.1381, 0.0478, 0.5315], ["O", 0.3125, 0.4498, 0.5818], ["O", 0.2944, 0.7395, 0.9048], ["Ba", 0.7676, 0.7985, 0.8019], ["Sc", 0.8147, 0.0985, 0.7803], ["Sc", 0.5368, 0.1299, 0.7886], ["Sc", 0.4237, 0.3591, 0.9166], ["Sc", 0.7613, 0.7005, 0.7184], ["O", 0.9734, 0.4248, 0.6607], ["O", 0.2868, 0.2952, 0.8066], ["O", 0.307, 0.9111, 0.6702], ["O", 0.5435, 0.2982, 0.9497], ["Ba", 0.523, 0.9439, 0.5592], ["O", 0.3516, 0.2513, 0.8899], ["O", 0.2476, 0.2859, 0.639], ["O", 0.6582, 0.2041, 0.6705], ["Sc", 0.3864, 0.3288, 0.6626], ["O", 0.0608, 0.944, 0.478], ["Sc", 0.2272, 0.7842, 0.6643], ["Sc", 0.6349, 0.2955, 0.627], ["O", 0.2696, 0.2038, 0.566], ["O", 0.6714, 0.8205, 0.5588], ["Sc", 0.995, 0.5083, 0.7078], ["O", 0.6548, 0.1419, 0.8854], ["Sc", 0.7653, 0.4792, 0.592], ["O", 0.5758, 0.2352, 0.7523], ["Ba", 0.1016, 0.6915, 0.9186], ["Ba", 0.2287, 0.8553, 0.5539], ["Ba", 0.1979, 0.0959, 0.668], ["Sc", 0.4145, 0.3771, 0.7959], ["O", 0.2572, 0.0772, 0.8603], ["O", 0.0713, 0.273, 0.5788], ["O", 0.5519, 0.3609, 0.8856], ["O", 0.6887, 0.135, 0.4586], ["Sc", 0.4348, 0.695, 0.6105], ["O", 0.9379, 0.6477, 0.8235], ["O", 0.3774, 0.2133, 0.6983], ["Sc", 0.2182, 0.9445, 0.84], ["O", 0.2909, 0.1872, 0.4858], ["O", 0.5352, 0.0497, 0.6961], ["Sc", 0.6247, 0.2646, 0.85], ["Sc", 0.1398, 0.3744, 0.6675], ["O", 0.6557, 0.7846, 0.7401], ["O", 0.6562, 0.355, 0.5734], ["O", 0.6398, 0.8937, 0.8466], ["Sc", 0.3259, 0.5371, 0.7178], ["Ba", 0.4067, 0.6396, 0.5137], ["Sc", 0.968, 0.5402, 0.6246], ["O", 0.4584, 0.733, 0.9512], ["Sc", 0.907, 0.5611, 0.7784], ["O", 0.2052, 0.1132, 0.7376], ["O", 0.9068, 0.4407, 0.7435], ["Sc", 0.3575, 0.1793, 0.8362], ["O", 0.7695, 0.7122, 0.482], ["Sc", 0.9856, 0.9902, 0.5246], ["Sc", 0.5968, 0.7943, 0.8865], ["O", 0.7833, 0.3355, 0.8956], ["O", 0.6739, 0.3084, 0.5031], ["Sc", 0.6346, 0.0566, 0.6491], ["O", 0.6801, 0.6528, 0.9836], ["O", 0.5031, 0.123, 0.5198], ["O", 0.0543, 0.2444, 0.6602], ["O", 0.8471, 0.9255, 0.5109], ["Sc", 0.7024, 0.0404, 0.8517], ["Sc", 0.3605, 0.6238, 0.9298], ["O", 0.7805, 0.4298, 0.9612], ["O", 0.5229, 0.9809, 0.6242], ["O", 0.961, 0.8488, 0.7903], ["O", 0.4825, 0.0761, 0.8436], ["O", 0.1387, 0.1161, 0.4411], ["O", 0.6453, 0.1524, 0.5981], ["O", 0.3349, 0.3857, 0.747], ["O", 0.6807, 0.3929, 0.8279], ["Ba", 0.4801, 0.1, 0.9143], ["Sc", 0.1542, 0.6847, 0.7436], ["Sc", 0.8966, 0.3886, 0.9278], ["Sc", 0.3065, 0.2204, 0.7479], ["Sc", 0.3807, 0.8491, 0.9262], ["Ba", 0.1405, 0.2111, 0.8881], ["O", 0.8418, 0.2433, 0.6177], ["O", 0.0295, 0.2021, 0.822], ["O", 0.8965, 0.8538, 0.6378], ["O", 0.2517, 0.6705, 0.7005], ["O", 0.9422, 0.5633, 0.4856], ["Sc", 0.0141, 0.9183, 0.6049], ["O", 0.641, 0.9578, 0.496], ["Sc", 0.0168, 0.5277, 0.8455], ["O", 0.348, 0.8788, 0.822], ["Sc", 0.9868, 0.9093, 0.7371], ["Sc", 0.6638, 0.3885, 0.9237], ["O", 0.9233, 0.1118, 0.4915], ["O", 0.9802, 0.626, 0.67]]}, "structure_after_r2scan": {"lattice_angstrom": [[13.113, 0.0, 0.0], [0.0, 13.113, 0.0], [0.0, 0.0, 37.183]], "sites_fractional": [["In", 0.9922, 0.0352, 0.4441], ["In", 0.2349, 0.2256, 0.4322], ["In", 0.9595, 0.4675, 0.4412], ["In", 0.1979, 0.841, 0.4652], ["In", 0.5342, 0.0626, 0.4696], ["In", 0.7175, 0.2801, 0.4495], ["In", 0.5297, 0.52, 0.4276], ["In", 0.7485, 0.7488, 0.4271], ["Sb", 0.1199, 0.3798, 0.3991], ["Sb", 0.3956, 0.1106, 0.4033], ["Sb", 0.1118, 0.8871, 0.3974], ["Sb", 0.3702, 0.6465, 0.405], ["Sb", 0.6207, 0.3657, 0.3899], ["Sb", 0.8575, 0.1444, 0.3992], ["Sb", 0.6124, 0.8924, 0.4018], ["Sb", 0.8804, 0.6168, 0.3914], ["In", 0.9964, 0.2454, 0.3542], ["In", 0.2537, 0.9961, 0.3555], ["In", 0.0073, 0.7543, 0.3517], ["In", 0.2599, 0.5123, 0.3564], ["In", 0.4895, 0.2377, 0.3514], ["In", 0.7513, 0.0017, 0.3553], ["In", 0.5034, 0.7532, 0.3551], ["In", 0.7473, 0.4974, 0.3499], ["Sb", 0.125, 0.125, 0.3086], ["Sb", 0.375, 0.375, 0.3086], ["Sb", 0.125, 0.625, 0.3086], ["Sb", 0.375, 0.875, 0.3086], ["Sb", 0.625, 0.125, 0.3086], ["Sb", 0.875, 0.375, 0.3086], ["Sb", 0.625, 0.625, 0.3086], ["Sb", 0.875, 0.875, 0.3086], ["In", 0.0, 0.0, 0.2645], ["In", 0.25, 0.25, 0.2645], ["In", 0.0, 0.5, 0.2645], ["In", 0.25, 0.75, 0.2645], ["In", 0.5, 0.0, 0.2645], ["In", 0.75, 0.25, 0.2645], ["In", 0.5, 0.5, 0.2645], ["In", 0.75, 0.75, 0.2645], ["Sb", 0.125, 0.375, 0.2204], ["Sb", 0.375, 0.125, 0.2204], ["Sb", 0.125, 0.875, 0.2204], ["Sb", 0.375, 0.625, 0.2204], ["Sb", 0.625, 0.375, 0.2204], ["Sb", 0.875, 0.125, 0.2204], ["Sb", 0.625, 0.875, 0.2204], ["Sb", 0.875, 0.625, 0.2204], ["In", 0.0, 0.25, 0.1763], ["In", 0.25, 0.0, 0.1763], ["In", 0.0, 0.75, 0.1763], ["In", 0.25, 0.5, 0.1763], ["In", 0.5, 0.25, 0.1763], ["In", 0.75, 0.0, 0.1763], ["In", 0.5, 0.75, 0.1763], ["In", 0.75, 0.5, 0.1763], ["Sb", 0.125, 0.125, 0.1322], ["Sb", 0.375, 0.375, 0.1322], ["Sb", 0.125, 0.625, 0.1322], ["Sb", 0.375, 0.875, 0.1322], ["Sb", 0.625, 0.125, 0.1322], ["Sb", 0.875, 0.375, 0.1322], ["Sb", 0.625, 0.625, 0.1322], ["Sb", 0.875, 0.875, 0.1322], ["In", 0.0033, 0.9997, 0.0861], ["In", 0.2495, 0.2514, 0.0863], ["In", 0.0062, 0.4931, 0.0883], ["In", 0.2503, 0.751, 0.0853], ["In", 0.4899, 0.0098, 0.0876], ["In", 0.7516, 0.2492, 0.0868], ["In", 0.4976, 0.5026, 0.0901], ["In", 0.7454, 0.7521, 0.089], ["Sb", 0.1237, 0.3708, 0.0388], ["Sb", 0.3769, 0.1368, 0.0389], ["Sb", 0.1296, 0.8794, 0.0376], ["Sb", 0.3814, 0.6204, 0.042], ["Sb", 0.6227, 0.3834, 0.0459], ["Sb", 0.8898, 0.1384, 0.0394], ["Sb", 0.606, 0.8701, 0.045], ["Sb", 0.8784, 0.6241, 0.0493], ["In", 0.0441, 0.2233, 0.9874], ["In", 0.2442, 0.023, 0.9924], ["In", 0.967, 0.7712, 0.0041], ["In", 0.2633, 0.4858, 0.9967], ["In", 0.4742, 0.3017, 0.9994], ["In", 0.7727, 0.9735, 0.0181], ["In", 0.5368, 0.7107, 0.9976], ["In", 0.7441, 0.517, 0.0047], ["Sc", 0.5189, 0.7207, 0.706], ["O", 0.4618, 0.3167, 0.6134], ["O", 0.502, 0.5392, 0.5446], ["O", 0.8287, 0.3954, 0.4621], ["O", 0.677, 0.5131, 0.8925], ["O", 0.8588, 0.8079, 0.7131], ["O", 0.8821, 0.4409, 0.817], ["O", 0.1193, 0.0134, 0.6093], ["Sc", 0.9708, 0.3255, 0.7888], ["O", 0.0002, 0.2866, 0.9399], ["O", 0.1301, 0.4544, 0.7121], ["O", 0.6502, 0.4568, 0.6329], ["O", 0.2862, 0.4555, 0.667], ["O", 0.1672, 0.7598, 0.7899], ["O", 0.363, 0.1449, 0.7796], ["O", 0.1183, 0.2827, 0.7613], ["O", 0.3346, 0.9639, 0.953], ["O", 0.2365, 0.581, 0.9541], ["Sc", 0.4454, 0.4398, 0.58], ["Sc", 0.7836, 0.742, 0.9547], ["O", 0.1112, 0.6368, 0.8555], ["Sc", 0.0838, 0.13, 0.7737], ["O", 0.8277, 0.0067, 0.8255], ["Ba", 0.7137, 0.3802, 0.7624], ["Sc", 0.7875, 0.1172, 0.5956], ["O", 0.8919, 0.4297, 0.5899], ["O", 0.8331, 0.8554, 0.9903], ["O", 0.6207, 0.5223, 0.4722], ["O", 0.9359, 0.0576, 0.5778], ["O", 0.7716, 0.0464, 0.6431], ["O", 0.507, 0.3704, 0.6806], ["O", 0.8201, 0.6067, 0.6099], ["O", 0.4618, 0.8574, 0.7199], ["Ba", 0.8727, 0.1834, 0.6912], ["O", 0.7457, 0.1426, 0.5404], ["O", 0.1165, 0.4699, 0.6193], ["Sc", 0.9784, 0.9717, 0.8174], ["Ba", 0.9892, 0.7322, 0.5083], ["O", 0.1388, 0.1144, 0.9696], ["O", 0.485, 0.7709, 0.6534], ["Sc", 0.5995, 0.4394, 0.5215], ["Sc", 0.37, 0.2252, 0.5289], ["Sc", 0.095, 0.1275, 0.5766], ["O", 0.5357, 0.67, 0.8607], ["Sc", 0.1937, 0.3359, 0.5864], ["O", 0.4374, 0.5531, 0.6228], ["O", 0.13, 0.0005, 0.798], ["Sc", 0.0487, 0.7505, 0.8219], ["O", 0.3971, 0.7804, 0.5682], ["O", 0.6723, 0.1458, 0.8093], ["Ba", 0.3148, 0.6589, 0.8263], ["O", 0.7131, 0.7932, 0.9149], ["Sc", 0.1932, 0.4113, 0.7792], ["Sc", 0.5161, 0.2196, 0.7049], ["Sc", 0.6094, 0.223, 0.5467], ["O", 0.9554, 0.0413, 0.7666], ["O", 0.0064, 0.6195, 0.748], ["O", 0.8509, 0.2357, 0.7634], ["Sc", 0.5402, 0.515, 0.6664], ["Sc", 0.9558, 0.3141, 0.6197], ["O", 0.6417, 0.6381, 0.6844], ["Sc", 0.2564, 0.5398, 0.6241], ["Sc", 0.9717, 0.7742, 0.6726], ["O", 0.4889, 0.2608, 0.8241], ["O", 0.5276, 0.9815, 0.7808], ["O", 0.9315, 0.4761, 0.8903], ["O", 0.0682, 0.8801, 0.8532], ["O", 0.4136, 0.508, 0.8979], ["O", 0.7421, 0.5055, 0.5338], ["Sc", 0.4453, 0.9181, 0.6696], ["O", 0.2355, 0.5624, 0.767], ["Ba", 0.7001, 0.759, 0.6224], ["O", 0.6501, 0.9119, 0.6777], ["Sc", 0.7836, 0.4494, 0.8597], ["O", 0.4579, 0.4944, 0.8151], ["O", 0.7669, 0.6094, 0.7607], ["O", 0.3664, 0.3898, 0.9713], ["Sc", 0.8037, 0.9385, 0.6817], ["O", 0.7443, 0.0145, 0.737], ["O", 0.0805, 0.4247, 0.8159], ["O", 0.0849, 0.8123, 0.7119], ["O", 0.9465, 0.9902, 0.6938], ["Sc", 0.5984, 0.9412, 0.7315], ["Sc", 0.7062, 0.8311, 0.5137], ["O", 0.4765, 0.8958, 0.8911], ["O", 0.2638, 0.6951, 0.6239], ["Sc", 0.539, 0.5141, 0.8605], ["O", 0.006, 0.8613, 0.5614], ["Sc", 0.7765, 0.5489, 0.4858], ["O", 0.9341, 0.7046, 0.955], ["O", 0.4478, 0.5849, 0.7072], ["O", 0.4695, 0.3359, 0.5356], ["Ba", 0.8662, 0.3152, 0.5304], ["O", 0.0805, 0.816, 0.6365], ["Sc", 0.4759, 0.9333, 0.8313], ["Ba", 0.3083, 0.9486, 0.7539], ["O", 0.2928, 0.9494, 0.4886], ["Sc", 0.764, 0.0545, 0.4977], ["Sc", 0.2036, 0.0684, 0.4917], ["O", 0.1934, 0.7361, 0.506], ["O", 0.1128, 0.0514, 0.5329], ["O", 0.293, 0.4557, 0.5793], ["O", 0.2955, 0.7363, 0.903], ["Ba", 0.7603, 0.7901, 0.8024], ["Sc", 0.8059, 0.0967, 0.7776], ["Sc", 0.5185, 0.1366, 0.7893], ["Sc", 0.4196, 0.3599, 0.9157], ["Sc", 0.7445, 0.6967, 0.7189], ["O", 0.9606, 0.425, 0.6614], ["O", 0.2874, 0.3214, 0.8124], ["O", 0.2918, 0.9083, 0.6709], ["O", 0.5402, 0.2963, 0.9495], ["Ba", 0.5077, 0.951, 0.5624], ["O", 0.3493, 0.2491, 0.8911], ["O", 0.2301, 0.2862, 0.6345], ["O", 0.6357, 0.2104, 0.6707], ["Sc", 0.3688, 0.327, 0.6568], ["O", 0.0509, 0.9198, 0.4812], ["Sc", 0.2037, 0.7853, 0.669], ["Sc", 0.6125, 0.3038, 0.627], ["O", 0.2484, 0.2099, 0.5619], ["O", 0.6499, 0.8166, 0.56], ["Sc", 0.991, 0.5082, 0.7088], ["O", 0.6492, 0.1367, 0.883], ["Sc", 0.7493, 0.4854, 0.5903], ["O", 0.5401, 0.2626, 0.7548], ["Ba", 0.1021, 0.6989, 0.918], ["Ba", 0.2045, 0.8533, 0.572], ["Ba", 0.1925, 0.0959, 0.6659], ["Sc", 0.4274, 0.3679, 0.7905], ["O", 0.2345, 0.093, 0.8559], ["O", 0.0489, 0.277, 0.5772], ["O", 0.5485, 0.3598, 0.8858], ["O", 0.6778, 0.1253, 0.4585], ["Sc", 0.4132, 0.705, 0.6138], ["O", 0.9273, 0.6448, 0.8235], ["O", 0.3584, 0.2173, 0.6951], ["Sc", 0.2054, 0.9532, 0.8398], ["O", 0.2874, 0.2033, 0.4852], ["O", 0.5208, 0.0566, 0.7003], ["Sc", 0.6225, 0.2634, 0.8507], ["Sc", 0.1269, 0.3755, 0.666], ["O", 0.6422, 0.7829, 0.7413], ["O", 0.6488, 0.3575, 0.5712], ["O", 0.6303, 0.8905, 0.8442], ["Sc", 0.3034, 0.5273, 0.7174], ["Ba", 0.3876, 0.6689, 0.5146], ["Sc", 0.9521, 0.5409, 0.6255], ["O", 0.4588, 0.7291, 0.9496], ["Sc", 0.8971, 0.5593, 0.7786], ["O", 0.1914, 0.1055, 0.7342], ["O", 0.9148, 0.4322, 0.7465], ["Sc", 0.3473, 0.1913, 0.8382], ["O", 0.7581, 0.7095, 0.4812], ["Sc", 0.9696, 0.9828, 0.5278], ["Sc", 0.5913, 0.7901, 0.8844], ["O", 0.7741, 0.3309, 0.8952], ["O", 0.6617, 0.3062, 0.501], ["Sc", 0.6155, 0.0617, 0.6522], ["O", 0.6779, 0.6504, 0.9823], ["O", 0.4905, 0.1265, 0.5208], ["O", 0.0415, 0.2431, 0.6587], ["O", 0.8296, 0.9167, 0.5136], ["Sc", 0.6911, 0.037, 0.8476], ["Sc", 0.3609, 0.6198, 0.9274], ["O", 0.7771, 0.4262, 0.9613], ["O", 0.4996, 0.9918, 0.6271], ["O", 0.9511, 0.8454, 0.7904], ["O", 0.4654, 0.0761, 0.843], ["O", 0.1316, 0.1115, 0.4468], ["O", 0.6292, 0.1567, 0.5984], ["O", 0.3265, 0.384, 0.7462], ["O", 0.6726, 0.3962, 0.8286], ["Ba", 0.4764, 0.0991, 0.9138], ["Sc", 0.1444, 0.6808, 0.7455], ["Sc", 0.8894, 0.3799, 0.9276], ["Sc", 0.2822, 0.2251, 0.7442], ["Sc", 0.3788, 0.8452, 0.9257], ["Ba", 0.1189, 0.2374, 0.8758], ["O", 0.8274, 0.2423, 0.6184], ["O", 0.0144, 0.1974, 0.8178], ["O", 0.872, 0.8524, 0.6397], ["O", 0.2372, 0.6671, 0.7019], ["O", 0.9332, 0.557, 0.4857], ["Sc", 0.9867, 0.9252, 0.6097], ["O", 0.6244, 0.952, 0.4967], ["Sc", 0.0077, 0.5256, 0.8466], ["O", 0.3345, 0.884, 0.8231], ["Sc", 0.9744, 0.9041, 0.737], ["Sc", 0.6581, 0.3891, 0.924], ["O", 0.9111, 0.0946, 0.4907], ["O", 0.966, 0.6257, 0.6705]]}, "definitions": "The barrier for holes is the channel's valence edge less the insulator's, and that for electrons is the insulator's conduction edge less the channel's. By our own rule, the glass's valence edge passes over one filled level for every 20 anions, which in oxides usually puts it 0.2 to 0.7 eV under the highest, and with nitrogen can put it further. Its conduction edge passes over up to as many empty levels that are spread over fewer than ten atoms.", "notes_on_the_results": {"caveats": ["The channel has next to no gap in this calculation, and any that the real one has would lower the barrier for electrons."]}, "run_times": ["r²SCAN and HSE06 on the channel's crystal in our DFT code (8 atoms): 59 s on 16 vCPUs (AMD EPYC).", "melt, quench and vibrations of the glass with PET-MAD, 6 runs (108 atoms): 1,109 to 1,247 s each on 4 vCPUs (Intel Xeon).", "r²SCAN relaxation of the glass in our DFT code, 6 runs (108 atoms): 198 to 375 s each on 16 vCPUs (AMD EPYC, Intel Xeon).", "levels of the glass in our DFT code, once with HSE06 and twice with dielectric-dependent PBE0, 6 runs (108 atoms): 497 to 1,147 s each on 16 vCPUs (Intel Xeon).", "melt and quench of the insulator on the channel with PET-MAD, 10 runs (280 atoms): 749 to 1,735 s each on 16 vCPUs (AMD EPYC, Intel Xeon).", "r²SCAN relaxation of the stack in our DFT code, 10 runs (280 atoms): 552 to 1,532 s each on 16 vCPUs (AMD EPYC, Intel Xeon)."]}